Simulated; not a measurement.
{"formula": "NiAl2O4", "space_group": "Imma", "property": "core-level shift in X-ray photoemission", "of": {"line": "Al 2p", "reference": "aluminium, in space group 225"}, "method": {"name": "r²SCAN without a U or spin–orbit coupling, with a core electron taken out of one atom in a supercell of 112 atoms, and the valence electrons relaxed (ΔSCF). Our own script subtracts the reference crystal's result", "program": "VASP 6.6.1, with our DFT code and pydefect 0.10.1 for a charged supercell's images", "known_error": "Our only tests on magnets were ten lines of Fe, Co, Ni, NiO, Co₃Sn₂S₂, CuBi₂O₄ and VN (to which r²SCAN gives moments), of which divalent Cu's lay 1.5 eV below the measured one, and the others from 0.7 below to 0.4 above, while in ionic oxides without moments most lines were about 1 eV too high."}, "notes": ["The hole leaves the supercell charged. The screening part includes a correction of +0.56 eV for its periodic images, with the electrons' permittivity of 3.6 to 3.7 that our DFT code gives in PBEsol+U.", "Where Al is bonded to oxygen or fluorine, as here, its line is less sure than usual. In our tests on oxides, a second code's shifts differed from VASP's by 0.3 to 0.5 eV.", "Counted from the valence band's top, as the known error's measurements of such crystals are too, a shift tells as much of that top as of the atom's charge. Counted from the Fermi level, as most spectra are, the line would lie higher by up to that top's real distance from the conduction band. The top is r²SCAN's, whose error differs between kinds of state, so a small shift between two crystals with unlike tops may be the functional's.", "The sites of Al are numbered as the structure lists them, and a value without a site is the mean over its atoms.", "A positive shift is a higher binding energy than the reference's. The initial-state part is from the level's depth in the ground state, and the screening part is positive where the hole is screened less well than in the reference. Satellites, vibrations and surfaces are left out.", "The level's depth is from the crystal's own cell, and the screening part from two runs of the supercell with the same settings, with the hole and without. There the hole's atom is a species of its own, and the others may have softer PAW files.", "The reference was calculated at its measured structure.", "The remaining notes are on the crystal's structure and ground state.", "In our tests on oxides of divalent Mn or Ni, the gap in r²SCAN with a U was mostly too narrow, by up to 1.8 eV.", "r²SCAN+U can choose the wrong magnetic order, or give one to a crystal that really has none."], "caution": "The crystal's structure or ground state is in some doubt; see the notes after the results.", "values": {"binding_energy_from_the_valence_band_top_eV": 73.44, "binding_energy_shift_eV": 0.74, "initial_state_part_eV": -1.49, "screening_part_eV": 2.23, "binding_energy_from_the_valence_band_top_by_site_eV": {"Al1": 73.53, "Al2": 73.35}, "binding_energy_shift_by_site_eV": {"Al1": 0.83, "Al2": 0.65}, "initial_state_part_by_site_eV": {"Al1": -1.39, "Al2": -1.59}, "screening_part_by_site_eV": {"Al1": 2.22, "Al2": 2.24}, "counted_from": "the valence band's top", "reference_counted_from": "the Fermi level"}, "structure": {"cell": {"a": 5.693, "b": 5.859, "c": 7.938}, "sites": [["Ni", "4e", 0, 0.25, 0.634], ["Al", "4a", 0, 0, 0], ["Al", "4c", 0.25, 0.25, 0.25], ["O", "8h", 0, 0.0357, 0.2382], ["O", "8i", 0.2213, 0.25, 0.0096]], "relaxed_in": "r²SCAN+U (U = 2.4 eV on Ni)", "starting_structure": "a calculated one from the Materials Project"}, "ground_state": {"method": "r²SCAN+U", "program": "our DFT code", "energy_above_hull_meV_per_atom": 61, "magnetic_order": "antiferromagnetic"}, "notes_on_the_results": {"notes": ["The spins were started in the crystal's antiferromagnetic order, but without its U. The reference, aluminium, is calculated with no moments allowed, so any shift includes what the moments themselves do.", "The remaining notes are on the crystal's structure and ground state.", "The crystal's relaxation began in space group Fd-3m with 14 atoms in the primitive cell, and didn't keep that symmetry.", "The crystal lies 61 meV per atom above another structure of this formula, one from OQMD in space group P4_122."]}, "run_times": {"this_property": ["Our DFT code, PBEsol+U DFPT permittivity and Born charges with their ground state (28 atoms, 72 k-points, spin-polarised): 5.0 min on 16 vCPUs (AMD EPYC).", "pydefect, image-charge correction: 1 s on 4 vCPUs (Intel Xeon).", "Its runs, timed or not, include those on its reference."]}}